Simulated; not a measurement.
{"formula": "AlTaO4", "space_group": "Pbcn", "property": "point defect", "of": {"defect": "N on O's site", "site": ["O", "8d", 0.2261, 0.1873, 0.081]}, "method": {"name": "r²SCAN supercell at one k-point, searched from several starting structures in PBEsol, relaxed in VASP, given its energies by single points in our DFT code, corrected for its size, and set against HSE06's band edges", "program": "VASP 6.6.1 for the supercells' structures, with our DFT code for their energies, our DFT code for the band edges and the permittivity, and pydefect 0.10.1 for the correction", "known_error": "Twenty-four acceptors' levels were 0.26 eV from measured ones on average, and mostly too deep; formation energies were 0.5 eV off for Schottky and Frenkel pairs, nearly all in halides, and a like calculation of neutral oxygen vacancies was 0.8 eV off. All those tests but the oxygen vacancies' had VASP's energies for the supercells, and not our DFT code's. The cells weren't relaxed again in our DFT code, which would usually change the energies only slightly. A capture's relaxation and emission peak are more sensitive to that."}, "notes": ["No charge more positive than +3 was calculated, though it may reach one, so a level may be missing, and the formation energy too high. Only the nearest neighbours are listed, so longer bonds may be left out. In such a compound of Ta, HSE06's gap may be too wide as well as too narrow, and the levels' depths err with it. The edges' error also passes into the formation energies of charged states, and of those with a shallow or localised carrier.", "The remaining notes are on the crystal's structure and ground state.", "In a wide-gap oxide of Ti, V, Nb, Ta, Mo or W, the gap in r²SCAN is typically 0 to 15% below the measured edge of absorption, by our tests."], "caution": "Some of these results are doubtful; see the notes after them.", "values": {"host_band_gap_eV": 4.96, "stable_charges": null, "transition_levels": [{"charges": "+3/+2", "above_valence_band_eV": null, "below_conduction_band_eV": null}, {"charges": "+2/+1", "above_valence_band_eV": null, "below_conduction_band_eV": null}, {"charges": "+1/0", "above_valence_band_eV": null, "below_conduction_band_eV": null}, {"charges": "0/-1", "above_valence_band_eV": 2.18, "below_conduction_band_eV": 2.77}], "formation_energy_with_fermi_level_at_valence_band_top_eV": {"+3": null, "+2": null, "+1": null, "0": 2.46, "-1": 4.65}, "formation_energy_with_fermi_level_in_mid_gap_eV": 2.17, "growth_for_these_energies": {"favours_the_defect": "most", "chemical_potentials_from_elements_at_0_K_eV": {"N": -1.03, "O": -3.65}, "in_equilibrium_with": ["N₂ gas at 1000 K and 1 bar", "solid Al₂O₃ from the Materials Project", "solid TaON from the Materials Project"]}, "unpaired_electrons": {"+3": null, "+2": null, "+1": 0, "0": 1, "-1": 0}, "capture_of_a_carrier": {"charge_before": 0, "captures": "electron", "zero_phonon_line_eV": 2.77, "relaxation_energy_eV": null, "mean_phonon_energy_meV": null, "huang_rhys_factor": null, "classical_barrier_to_nonradiative_capture_eV": null, "emission_peak_if_radiative_eV": null, "emission_width_at_300_K_eV": null}}, "structure": {"cell": {"a": 4.473, "b": 11.286, "c": 4.759}, "sites": [["Al", "4c", 0, 0.0651, 0.25], ["Ta", "4c", 0, 0.3319, 0.25], ["O", "8d", 0.2261, 0.1873, 0.081], ["O", "8d", 0.2329, 0.0573, 0.5771]], "relaxed_in": "r²SCAN", "starting_structure": "a measured one from the Crystallography Open Database"}, "ground_state": {"method": "r²SCAN", "program": "our DFT code", "energy_above_hull_meV_per_atom": 0, "magnetic_order": "none"}, "notes_on_the_results": {"notes": ["Charges from +3 to −1 were calculated, in a supercell of 96 atoms whose images lie 9.5 Å apart. There, at one mean-value k-point, away from Γ, VASP relaxed 14 defect structures with PBEsol, and then, with r²SCAN, the best at each charge that the defect held. A relaxation stops, often at its first step in the second functional, once it is predicted to gain under 4 meV more in the first or 8 meV in the second, and that gain is counted. One that runs out of steps may have up to 50 meV left. The size correction (after Kumagai and Oba) uses a static permittivity of 17 to 46 by axis. Of two sites it is on the one that is lowest at a charge of −1, by 0.20 eV in PBEsol. Its other charges were started only there, and on another site its levels may differ.", "Aligned by the mean electrostatic potential, HSE06's valence-band top lies 0.79 eV below r²SCAN's, and its conduction-band bottom 0.28 eV above r²SCAN's, whose gap is 3.88 eV with the supercell's settings. These values leave out spin–orbit coupling, which narrows the ground state's gap by 0.02 eV. Unless it is said below, a deep level stays put while those edges move, so its depth changes by that edge's shift.", "The formation energies and levels are from single points in our DFT code with r²SCAN, at the same k-point, on the structures that VASP relaxed: the perfect cell's and the defect's at charges of +3, +2, +1, 0 and −1. The elements' energies are our DFT code's too, as the chemical potentials are. The structures, the spins, the orbitals that decide which states count and the relaxation that follows a capture are VASP's. So are r²SCAN's own gap and band edges above, and the energy by which the perfect crystal traps a carrier, which therefore compares only roughly with the energies here.", "At a charge of −1, it has 1 Al at 1.91 Å and 2 Ta at 1.91 to 1.99 Å, where O had 1 Al at 1.89 Å and 2 Ta at 2.01 to 2.08 Å. At a charge of 0, with one unpaired electron and 70% of the atoms' spin on one N, it has 1 Al at 1.94 Å and 2 Ta at 2.05 to 2.10 Å, where O had 1 Al at 1.89 Å and 2 Ta at 2.01 to 2.08 Å. At a charge of +2, with one unpaired electron and 62% of the atoms' spin on one N, it has 1 O at 1.37 Å and 1 Ta at 2.20 Å, where O had 1 Al at 1.89 Å and 2 Ta at 2.01 to 2.08 Å (of which 1 Al is now 2.29 Å away and 1 Ta is now 2.54 Å away), and lies 0.8 Å off the site, and one O atom has moved 0.8 Å towards the defect's site. At a charge of +3, it has 1 O at 1.26 Å, where O had 1 Al at 1.89 Å and 2 Ta at 2.01 to 2.08 Å (of which 1 Al is now 2.25 Å away and 2 Ta are now 2.24 to 2.82 Å away), and lies 0.9 Å off the site, and one O atom has moved 0.9 Å towards the defect's site.", "At a charge of +1 it or the atoms near it can rearrange, but the best such structure that was found misses being stable by 0.28 eV where it comes nearest: it has 1 O at 1.56 Å, 1 Al at 1.89 Å and 2 Ta at 2.19 Å, where O had 1 Al at 1.89 Å and 2 Ta at 2.01 to 2.08 Å, and lies 0.5 Å off the site.", "At a charge of 0 the defect can capture an electron from the conduction-band bottom, which frees 2.77 eV. The energy that the atoms then give to phonons is too sensitive to the small forces that were left on the initial structure, so it isn't given, and nor is what follows from it. Any error in HSE06's gap passes into these energies. The electron is taken from its band's edge, though by this method it first traps itself in this crystal, by 0.25 eV, which would lower the zero-phonon line by as much.", "The closed shell at a charge of +1 came out unstable beside a stable open one, from whose structure it wasn't started. So a lower form or spin of it may have been missed, and its energy and levels aren't settled.", "These numbers aren't settled, and are only for information. With the Fermi level at the valence-band top, the formation energy came out at 1.28 eV at a charge of +1.", "N₂ and O₂ are taken as no richer than at 1000 K and 1 bar, and all else is at 0 K. With the Fermi level near enough to the valence-band top, or less than 0.31 eV below the conduction-band bottom, its energy is below zero, so it would form until it had pushed the Fermi level back.", "With two or more holes, this defect may have a lower structure than the search found, since the atoms around it can then bond or move in more ways than were tried. So the values that this is likeliest to change aren't given, and the others are for the structures that were found."]}, "run_times": {"this_property": ["Our DFT code, r²SCAN single point, 7 runs: from 12 s (24 atoms, 40 k-points) to 73 s (96 atoms, 1 k-point, spin-polarised, charged cell) on 4 vCPUs (Intel Xeon), summing to 3.8 min.", "Our DFT code, HSE06 single point with band energies (24 atoms, 30 k-points, bands at 3 k-points): 61 s on 16 vCPUs (AMD EPYC).", "Our DFT code, r²SCAN single point with band energies (24 atoms, 108 k-points, bands at 4 k-points): 14 s on 4 vCPUs (AMD EPYC).", "Our DFT code, r²SCAN DFPT Γ-point phonons, permittivity and Born charges with their ground state (24 atoms, 40 k-points, further k-points of its own for the field's response): 39 s on 16 vCPUs (AMD EPYC).", "pydefect, finite-size charge corrections, 17 runs: 2 to 4 s each on 4 vCPUs, summing to 50 s.", "Its runs, timed or not, include those on the perfect crystal, and any on an element, but not those behind its hull of competing phases."]}}